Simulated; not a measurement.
{"formula": "Li2Sc2NpS6", "space_group": "C2/m", "property": "magnetic ground state among collinear orders", "method": {"name": "r²SCAN", "program": "dft", "known_error": "On compounds of Ce, Yb and the actinides in our tests, it told rightly whether a magnet has a net moment or is an antiferromagnet in 29 of 41, and gave moments to 30 of 43 that have no magnetic order."}, "notes": ["The moments are spins alone, and a site's is that within a sphere whose radius is about 0.4 of its atom's shortest bond.", "The values with spin–orbit coupling rest on a further run, with no atom moved and the spins started along c. All the others leave it out. A small change in an actinide's spin doesn't show that the coupling matters little.", "A partly filled 5f shell has several states in r²SCAN, and a calculation can end in one that is up to 0.1 eV per atom above the lowest, with another gap and another ranking of the magnetic orders.", "The moments on neptunium are the spins alone, without the orbital moment, which opposes the spin and is usually as large or larger. The real moments on neptunium, and their order, may be quite different, or they may vanish.", "r²SCAN puts the filled 5f levels of neptunium too high and the empty ones too low, so the real gap may be much wider than r²SCAN's.", "With spin–orbit coupling a gap in r²SCAN is usually too narrow, so it needn't be nearer the real one than the gap without."], "caution": "Some of these results are doubtful; see the notes after them.", "structure": {"cell": {"a": 6.55, "b": 11.402, "c": 6.499, "beta": 109.77}, "sites": [["Li", "4g", 0, 0.1714, 0], ["Sc", "4h", 0, 0.3342, 0.5], ["Np", "2c", 0, 0, 0.5], ["S", "4i", 0.2598, 0, 0.262], ["S", "8j", 0.2468, 0.1741, 0.7369]], "relaxed_in": "r²SCAN", "starting_structure": "a calculated one from the Alexandria database"}, "values": {"magnetic_order": "antiferromagnetic", "kind_of_order_is_decided_in_this_method": true, "net_moment_μB_per_formula_unit": 0.0, "site_moments_μB": {"Np": [2.9, -2.9]}, "with_spin_orbit": {"sizes_of_spin_moments_μB": {"Np": 2.74}}, "without_it_on_the_same_k_points": {"sizes_of_spin_moments_μB": {"Np": 2.9}}, "list_of_orders": [{"order": "the ground state's order (spins opposed in all of the Np–Np pairs at 6.50 Å, none at 6.55 Å and all at 6.57 Å)", "energy_meV_per_magnetic_atom": -0.9}, {"order": "spins opposed in none of the Np–Np pairs at 6.50 Å, none at 6.55 Å and all at 6.57 Å", "energy_meV_per_magnetic_atom": -0.8}, {"order": "spins opposed in none of the Np–Np pairs at 6.50 Å, all at 6.55 Å and half at 6.57 Å", "energy_meV_per_magnetic_atom": -0.7}, {"order": "spins opposed in all of the Np–Np pairs at 6.50 Å, all at 6.55 Å and half at 6.57 Å", "energy_meV_per_magnetic_atom": -0.6}, {"order": "parallel spins", "energy_meV_per_magnetic_atom": 0}]}, "ground_state": {"method": "r²SCAN", "program": "dft", "energy_above_hull_meV_per_atom": 36}, "notes_on_the_results": {"notes": ["By their coarse meshes of k-points, the list's energies can be several meV off.", "Spins are opposed in all of the Np–Np pairs at 6.50 Å and in none at 6.55 Å. With its spins parallel, the net moment is 3.00 μB per formula unit, which counts the spin outside the spheres too.", "This is the lowest state found from seven collinear starts. The list's distances and energies, per Np, are from rougher runs with fewer k-points, on the structure relaxed from parallel spins. With the full k-points, and relaxed only where that promised a gain, this state lies 0.9 meV per Np below parallel spins. Relaxing this order promised next to no gain, so its structure is the one to which the parallel start relaxed. The list leaves out further states, from +0.3 up."]}}